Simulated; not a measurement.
{"formula": "Mo3Rh4", "space_group": "Immm", "property": "relaxed structure and formation energy", "method": {"name": "r²SCAN", "program": "dft", "known_error": "On alloys and other crystals with few anions or none in our tests, it missed measured formation enthalpies by 0.05 eV per atom and volumes by 1.5% on average. Its competing phases and elements may have used any of our builds. Put on one zero, their energies agreed within 0.13 meV per atom in nine of ten, but about one magnetic run in fifty ended in another state."}, "notes": ["A learned potential took the relaxation's first steps, and DFT finished it. No distortion of lower symmetry was looked for, except any that an order of spins or orbitals brings, so the crystal may be unstable against one.", "The hull is built from a list of measured and predicted phases of these elements, in the same method. Most of those were relaxed by a learned potential and then loosely by DFT, which in a few left the potential's cell as it was.", "In our tests the cohesive energies of 22 transition metals missed by 0.4 eV per atom on average, and a compound carries its elements' errors in proportion.", "The states at the Fermi level are averaged over about 0.1 eV.", "A label such as Mo1 counts that element's sites, in the structure's order.", "The formation energy is relative to bcc Mo and fcc Rh.", "Our list of phases has no other structure of this formula, so none was compared."], "structure": {"cell": {"a": 2.728, "b": 3.856, "c": 19.171}, "sites": [["Mo", "2a", 0, 0, 0], ["Mo", "4i", 0, 0, 0.1447], ["Rh", "4i", 0, 0, 0.2881], ["Rh", "4i", 0, 0, 0.43]], "relaxed_in": "r²SCAN", "before_relaxation": {"source": "a calculated one from the Alexandria database", "space_group": "Immm", "cell": {"a": 2.75, "b": 3.891, "c": 19.337}, "sites": [["Mo", "2a", 0, 0, 0], ["Mo", "4i", 0, 0, 0.1445], ["Rh", "4i", 0, 0, 0.288], ["Rh", "4i", 0, 0, 0.4299]]}}, "values": {"formation_energy_eV_per_atom": -0.175, "energy_above_hull_meV_per_atom": 44, "cohesive_energy_eV_per_atom": 5.7, "band_gap_eV": 0.0, "states_at_fermi_level_per_eV_per_atom": 0.77, "unenhanced_sommerfeld_coefficient_mJ_per_K2_per_mol_of_atoms": 1.82, "density_g_per_cm3": 11.52, "volume_Å3_per_atom": 14.4, "magnetic_order": "none", "dimensions_of_bonding": 3, "is_polar": false, "nearest_neighbours_Å": {"Rh–Rh": 2.68, "Mo–Rh": 2.69}, "neighbours": {"Mo1": "8 Rh at 2.72 Å and 4 Mo (2 at 2.73 and 2 at 2.77 Å) [cuboctahedron]", "Mo2": "9 Rh (4 at 2.69, 1 at 2.75 and 4 at 2.76 Å) and 3 Mo (2 at 2.73 and 1 at 2.77 Å) [cuboctahedron]", "Rh1": "5 Mo (4 at 2.69 and 1 at 2.75 Å) and 7 Rh (1 at 2.72, 2 at 2.73 and 4 at 2.78 Å) [cuboctahedron]", "Rh2": "4 Rh (1 at 2.68, 1 at 2.72 and 2 at 2.73 Å) and 8 Mo (4 at 2.72 and 4 at 2.76 Å) [cuboctahedron]"}, "lowest_mixture_of_other_formulas": [{"formula": "MoRh2", "space_group": "Pnma", "share_of_atoms": 0.857, "formation_energy_eV_per_atom": -0.256, "structure_is_from": "Alexandria"}, {"formula": "Mo", "share_of_atoms": 0.143}], "energy_above_that_mixture_meV_per_atom": 44}, "notes_on_the_results": {"notes": ["No lower state came from starting with parallel or opposed spins."]}, "run_times": {"relaxation_and_ground_state": ["The learned potential PET-MAD, first guess at the structure, which DFT may not use (7 atoms): 13 s on 4 vCPUs (AMD EPYC).", "r²SCAN single point, 7 runs (7 atoms): from 5 s (392 k-points, light settings) to 32 s (1,280 k-points) on 4 vCPUs, summing to 1.7 min.", "r²SCAN single point, 6 runs (spin-polarised, light settings): from 4 s (7 atoms, 405 k-points) to 11 s (14 atoms, 192 k-points) on 16 vCPUs (AMD EPYC), summing to 48 s.", "r²SCAN relaxation, 2 runs (7 atoms): 18 s (384 k-points, 5 steps) and 47 s (1,280 k-points, 4 steps) on 4 vCPUs (Intel Xeon).", "r²SCAN single point with band energies (7 atoms, 392 k-points, bands at 392 k-points): 32 s on 4 vCPUs (Intel Xeon Platinum 8375C).", "Together these used 27 vCPU-minutes."]}}